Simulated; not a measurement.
{"formula": "MnSeS", "space_group": "C2/m", "property": "band gap", "method": {"name": "HSE06, without phonons or spin–orbit coupling", "program": "dft", "known_error": "In our tests HSE06 and r²SCAN disagreed on which magnets are half-metals, as on Co₂MnSi and Co₂FeSi, and we have no test of one spin's gap against measurement."}, "notes": ["HSE06 exaggerates a metal's splitting of the spins, and can make a half-metal of one that really has no such gap, or no moments.", "The calculation keeps the crystal's symmetry, so it could miss a gap that needs orbitals or charges to order, or atoms to pair.", "The remaining notes are on the crystal's structure and ground state.", "Without a U, r²SCAN+rVV10 can turn an insulating sulfide or selenide with moments into a metal, as r²SCAN did GaV₄S₈ in our tests, though most such metals had no gap in HSE06 either.", "r²SCAN+rVV10 can give a metal moments that are too large, or that the real one lacks, and can choose the wrong order.", "r²SCAN's large moments on Mn made several metals' volumes over 5% too large in our tests."], "caution": "The crystal's structure or ground state is in some doubt; see the notes after the results.", "structure": {"cell": {"a": 11.991, "b": 3.432, "c": 5.965, "beta": 98.38}, "sites": [["Mn", "2a", 0, 0, 0], ["Mn", "2d", 0, 0.5, 0.5], ["Se", "4i", 0.1235, 0, 0.3704], ["S", "4i", 0.3943, 0, 0.138]], "relaxed_in": "r²SCAN+rVV10", "starting_structure": "a calculated one from the Alexandria database"}, "values": {"band_gap_eV": 0.0, "gap_of_one_spin_eV": 1.35}, "ground_state": {"method": "r²SCAN+rVV10", "program": "dft", "energy_above_hull_meV_per_atom": 10, "band_gap_eV": 0.0, "magnetic_order": "ferromagnetic", "kind_of_order_is_decided_in_this_method": false}, "notes_on_the_results": {"notes": ["The valence and conduction bands overlap, by at least 0.54 eV.", "It is a half-metal in HSE06: the minority spin has a gap of 1.35 eV, with the Fermi level about 0.2 eV above the gap's lower edge.", "In r²SCAN+rVV10 it isn't a half-metal.", "The remaining notes are on the crystal's structure and ground state.", "The magnetic order is undecided, since the lowest states are too close to rank with confidence."]}, "run_times": {"this_property": ["HSE06 single point with band energies, 2 runs (6 atoms, 128 k-points, bands at 5 k-points, spin-polarised): 37 to 39 s each on 16 vCPUs (AMD EPYC).", "PBEsol+U single point, 6 runs (6 atoms, 25 k-points, spin-polarised): 5 to 7 s each on 4 vCPUs (AMD EPYC), summing to 36 s.", "PBEsol+U search for the lowest filling of the orbitals (6 atoms, 25 k-points, spin-polarised, light settings): 27 s on 4 vCPUs (AMD EPYC).", "Together these used 24 vCPU-minutes."]}}